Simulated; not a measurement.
{"material": "amorphous SiO₂/largely crystalline HfO₂ with an oxide layer of 50% Ca and 50% Po", "family": "dipole layers between amorphous silica and largely crystalline hafnia", "design": {"dopant": "Ca", "codopant": "Po", "share": 50}, "added_cations_1e14_per_cm2": {"Ca": 3.63, "Po": 3.63}, "method": "Learned potentials made this structure. NEP89 quenched the two films, and PET-MAD relaxed them, and then, with every mass set to 25 u, melted the middle of the stack at 5000 K, held it at 3200 K for 4.5 ps, cooled it to 1400 K in 9 ps and then to 100 K, and relaxed it. r²SCAN at 500 eV (PAW, Γ point, dipole correction) then relaxed it for up to 12 steps, towards 0.12 eV/Å. Atoms tagged 0 stayed where the potentials put them, and those tagged 2 moved as one body. The undoped stacks' and crystalline oxides' values were calculated beforehand in the DFT code, with the same PAW files. A threshold shift is the vacuum step of a blank, which is the same stack with a layer of HfO₂, less this stack's.", "check_against_measurements": "This method missed its check: for six elements, differences between mean shifts were 0.32 V off, where 0.25 was allowed and predicting no change gives 0.44. That supports a large change's direction, and not its size. The other quantities are unchecked. No measured shift was compared for Ca. No measured shift was compared for Po.", "limits": "There is no silicon channel, gate metal or fixed charge, and the layer was put at the interface by hand. The potentials have no explicit long-range electrostatics. PET-MAD's energies favour large dipoles more than r²SCAN's do, so it probably exaggerates differences between layers. The slab's free faces can set its gap. The melt's height is fixed by an assumed volume for each oxide, which the added thickness mostly repeats.", "note": "This is one small glass. Its step scatters from glass to glass by 0.6 to 1.2 V, depending on the layer, so only the mean of many is a prediction. A state's shares are as the DFT code divides it among the atoms, and another division would give other shares.", "zero_of_the_shifts": "The blank only adds HfO₂ to HfO₂, which should shift nothing, yet its vacuum step lies 0.26 ± 0.05 V from that of the stack with no layer, for an unknown cause. So the zero of these shifts is unsure by about that much, and those from the blank were mostly more negative than the measured ones.", "threshold_shift_of_all_cells_V": {"mean": -0.968, "standard_error": 0.074, "cells": 127, "mean_from_the_stack_with_no_layer": -0.707}, "r2SCAN": {"vacuum_step_hafnia_less_silica_eV": -0.269, "slab_gap_eV": 2.947, "highest_filled_state_shares": {"O": 0.95, "Si": 0.0, "Hf": 0.05, "Ca": 0.0, "Po": 0.0}, "lowest_empty_state_shares": {"O": 0.48, "Si": 0.02, "Hf": 0.03, "Ca": 0.0, "Po": 0.47}, "threshold_shift_V": -0.498, "largest_force_left_eV_per_angstrom": 0.119, "dopants": {"Ca": {"effective_coordination_number": 5.33, "oxygen_bond_angstrom": 2.35, "share_of_its_oxygens_on_Si": 0.22, "share_of_its_oxygens_on_Hf": 0.87}, "Po": {"effective_coordination_number": 3.61, "oxygen_bond_angstrom": 2.087, "share_of_its_oxygens_on_Si": 0.42, "share_of_its_oxygens_on_Hf": 0.42}}, "Si_O_Si_bridges": 43, "oxygens_on_one_Si": 10, "O_O_bonds": 0}, "structure_from_the_learned_potentials": {"cell_angstrom": [10.5, 10.5, 29.0], "elements": "O Si Si O O Si Si O O Si O O O O O O Si Si O O O O O Si O O O O O Si O O Si Si Si O O O O O Si O Si O O Si O Si O O O O O O Si Si Si O Si O Si O O O O O Si Si Si O O O O O Hf O O O O O Hf O Hf O Hf O O O O Hf O O O O O Hf O Hf Hf O Hf O O Hf Hf O O O O Hf O O Hf O O Hf Hf O Hf Hf O Hf Hf O O O Hf O O O O Hf O Hf O O Hf Hf O O O O O O Ca Ca O Ca Po O O Po O O Po Ca O O O Po O O O O", "tags": "10001001011011011111001100001111101001110010110010011001110010110010011122221221212122121122222112222121121211221221121211111121211221122211111111111111111111111111", "positions_angstrom": [[9.885, 3.294, 12.97], [0.858, 0.258, 6.499], [0.683, 7.931, 6.151], [0.767, 7.976, 7.781], [8.071, 9.682, 14.143], [5.648, 7.048, 6.406], [1.409, 3.101, 6.564], [3.934, 5.108, 11.968], [6.904, 7.275, 5.353], [2.918, 10.49, 10.634], [0.2, 8.305, 12.548], [8.52, 2.298, 8.026], [2.429, 1.448, 10.081], [6.455, 10.207, 11.964], [2.857, 6.079, 7.871], [4.485, 0.036, 10.32], [2.263, 5.078, 11.732], [7.777, 0.062, 12.806], [8.422, 7.899, 11.214], [2.213, 9.216, 9.911], [10.346, 3.455, 6.306], [1.143, 9.414, 5.617], [7.322, 3.962, 12.67], [9.725, 8.861, 11.436], [4.306, 6.373, 5.75], [8.108, 4.556, 6.805], [7.948, 8.412, 7.438], [8.141, 2.042, 5.553], [9.076, 10.368, 11.845], [7.69, 2.617, 9.396], [7.62, 1.558, 13.367], [2.08, 5.998, 10.382], [4.944, 6.312, 11.432], [8.178, 8.204, 5.817], [6.064, 0.052, 10.435], [1.36, 10.481, 8.022], [1.685, 6.778, 5.623], [2.644, 10.477, 12.251], [6.56, 9.374, 9.455], [1.582, 5.572, 13.07], [8.206, 0.493, 6.107], [6.148, 6.028, 7.554], [6.727, 2.877, 13.699], [6.993, 0.261, 7.202], [1.707, 3.611, 11.066], [9.417, 10.155, 15.046], [1.627, 2.932, 8.151], [8.802, 3.104, 6.63], [10.17, 9.2, 9.888], [5.395, 8.51, 7.135], [6.852, 3.969, 9.056], [8.737, 2.927, 10.608], [4.558, 6.506, 9.857], [9.749, 0.4, 6.621], [2.838, 5.842, 6.277], [2.332, 2.986, 9.624], [8.027, 6.409, 10.786], [6.54, 6.112, 11.368], [6.639, 9.308, 7.87], [1.596, 1.596, 5.931], [8.776, 3.871, 11.94], [2.412, 4.269, 5.991], [4.666, 7.604, 12.382], [6.709, 1.451, 9.928], [9.667, 7.594, 5.628], [8.064, 9.692, 5.112], [3.291, 5.664, 9.331], [0.899, 9.18, 8.872], [7.376, 5.182, 8.122], [8.189, 6.12, 9.182], [9.081, 5.404, 11.535], [3.56, 4.03, 9.36], [4.555, 6.478, 22.076], [4.225, 8.227, 23.887], [3.076, 9.978, 23.462], [7.034, 4.728, 23.841], [9.071, 6.034, 16.555], [9.478, 8.231, 23.885], [7.076, 9.981, 21.882], [8.574, 3.092, 17.688], [0.413, 1.228, 22.355], [8.497, 4.925, 19.463], [5.669, 4.727, 22.363], [2.033, 2.577, 13.777], [3.079, 2.977, 23.459], [1.782, 4.733, 23.838], [5.146, 2.623, 13.373], [7.082, 6.472, 21.88], [6.082, 2.976, 18.099], [7.114, 10.146, 19.735], [4.552, 2.978, 22.068], [4.551, 9.981, 22.077], [9.804, 6.481, 22.072], [1.78, 1.228, 23.828], [9.477, 4.733, 23.888], [1.424, 9.853, 19.513], [3.407, 6.098, 18.9], [8.332, 6.478, 23.465], [5.668, 1.23, 22.366], [9.475, 1.224, 23.883], [8.331, 2.979, 23.47], [5.758, 1.057, 20.234], [1.827, 2.982, 21.875], [1.756, 2.762, 19.694], [4.728, 4.631, 18.514], [7.083, 2.978, 21.883], [2.424, 8.33, 18.612], [9.803, 2.982, 22.079], [0.515, 1.215, 20.289], [7.231, 1.951, 16.664], [9.797, 9.978, 22.066], [7.036, 8.228, 23.833], [9.967, 4.755, 17.904], [1.827, 9.975, 21.874], [1.832, 6.478, 21.875], [7.444, 3.139, 19.684], [7.11, 6.666, 19.757], [4.222, 1.232, 23.887], [5.972, 9.318, 16.109], [3.079, 6.477, 23.463], [3.609, 3.211, 19.254], [3.7, 7.453, 17.14], [1.647, 6.618, 19.731], [7.612, 8.299, 16.561], [0.859, 4.723, 20.143], [0.572, 8.181, 20.382], [0.418, 4.732, 22.36], [6.097, 6.195, 18.128], [1.784, 8.23, 23.832], [8.316, 1.308, 19.715], [0.976, 4.953, 16.024], [8.331, 9.977, 23.464], [7.033, 1.232, 23.842], [9.409, 8.031, 17.462], [5.977, 8.298, 20.264], [4.224, 4.724, 23.882], [0.417, 8.232, 22.357], [5.665, 8.229, 22.363], [8.295, 8.196, 19.187], [5.946, 4.684, 20.232], [4.085, 5.261, 16.615], [10.437, 9.663, 18.216], [5.645, 0.952, 15.648], [5.228, 7.495, 15.747], [9.988, 1.314, 18.078], [6.871, 6.056, 16.05], [8.811, 0.733, 16.115], [4.486, 1.142, 18.303], [3.094, 8.394, 13.499], [3.5, 2.645, 16.042], [0.053, 0.513, 14.226], [0.664, 1.681, 12.643], [2.387, 0.92, 18.737], [6.736, 0.171, 17.78], [2.72, 4.479, 15.216], [0.221, 6.798, 14.47], [4.518, 9.284, 17.421], [0.71, 3.173, 18.065], [10.09, 8.806, 15.615], [3.935, 1.348, 14.467], [0.258, 6.606, 18.278], [4.47, 9.562, 14.38], [2.513, 7.489, 15.417], [6.972, 3.384, 15.213]]}, "structure_after_r2SCAN": {"cell_angstrom": [10.5, 10.5, 29.0], "elements": "O Si Si O O Si Si O O Si O O O O O O Si Si O O O O O Si O O O O O Si O O Si Si Si O O O O O Si O Si O O Si O Si O O O O O O Si Si Si O Si O Si O O O O O Si Si Si O O O O O Hf O O O O O Hf O Hf O Hf O O O O Hf O O O O O Hf O Hf Hf O Hf O O Hf Hf O O O O Hf O O Hf O O Hf Hf O Hf Hf O Hf Hf O O O Hf O O O O Hf O Hf O O Hf Hf O O O O O O Ca Ca O Ca Po O O Po O O Po Ca O O O Po O O O O", "tags": "10001001011011011111001100001111101001110010110010011001110010110010011122221221212122121122222112222121121211221221121211111121211221122211111111111111111111111111", "positions_angstrom": [[10.022, 3.261, 12.904], [0.858, 0.258, 6.499], [0.683, 7.931, 6.151], [0.767, 7.976, 7.781], [8.141, 9.493, 14.0], [5.648, 7.048, 6.406], [1.409, 3.101, 6.564], [3.976, 4.981, 11.919], [6.904, 7.275, 5.353], [2.909, 10.456, 10.608], [0.224, 8.181, 12.44], [8.52, 2.298, 8.026], [2.535, 1.41, 9.965], [6.477, 10.197, 11.978], [2.857, 6.079, 7.871], [4.496, -0.04, 10.422], [2.312, 4.972, 11.684], [7.849, -0.01, 12.762], [8.384, 7.876, 11.186], [2.226, 9.18, 9.869], [10.346, 3.455, 6.306], [1.143, 9.414, 5.617], [7.453, 3.938, 12.714], [9.726, 8.782, 11.383], [4.306, 6.373, 5.75], [8.108, 4.556, 6.805], [7.948, 8.412, 7.438], [8.141, 2.042, 5.553], [9.115, 10.31, 11.765], [7.69, 2.617, 9.401], [7.79, 1.493, 13.323], [2.109, 5.936, 10.374], [4.931, 6.259, 11.468], [8.178, 8.204, 5.817], [6.074, 0.045, 10.45], [1.36, 10.481, 8.022], [1.685, 6.778, 5.623], [2.469, 10.486, 12.166], [6.565, 9.38, 9.453], [1.661, 5.448, 13.044], [8.206, 0.493, 6.107], [6.148, 6.028, 7.554], [6.813, 2.777, 13.624], [6.993, 0.261, 7.202], [1.767, 3.53, 11.017], [9.508, 9.856, 14.914], [1.627, 2.932, 8.151], [8.802, 3.104, 6.63], [10.151, 9.169, 9.844], [5.395, 8.51, 7.135], [6.852, 3.969, 9.056], [8.759, 2.913, 10.593], [4.574, 6.491, 9.884], [9.749, 0.4, 6.621], [2.838, 5.842, 6.277], [2.398, 2.955, 9.58], [8.017, 6.371, 10.803], [6.538, 6.086, 11.429], [6.639, 9.308, 7.87], [1.596, 1.596, 5.931], [8.878, 3.839, 11.938], [2.412, 4.269, 5.991], [4.515, 7.469, 12.472], [6.699, 1.451, 9.931], [9.667, 7.594, 5.628], [8.064, 9.692, 5.112], [3.325, 5.643, 9.318], [0.899, 9.18, 8.872], [7.376, 5.182, 8.122], [8.179, 6.104, 9.195], [9.112, 5.394, 11.534], [3.612, 4.012, 9.301], [4.535, 6.099, 21.864], [4.205, 7.849, 23.675], [3.056, 9.599, 23.249], [7.014, 4.349, 23.628], [9.106, 5.679, 16.277], [9.458, 7.852, 23.672], [7.056, 9.603, 21.669], [8.622, 2.734, 17.525], [0.392, 0.85, 22.142], [8.462, 4.632, 19.191], [5.649, 4.349, 22.15], [2.069, 2.308, 13.703], [3.059, 2.599, 23.246], [1.761, 4.355, 23.625], [5.287, 2.522, 13.184], [7.062, 6.093, 21.667], [6.121, 2.623, 17.921], [7.054, 9.789, 19.539], [4.532, 2.599, 21.856], [4.531, 9.602, 21.864], [9.784, 6.103, 21.859], [1.76, 0.85, 23.615], [9.457, 4.355, 23.675], [1.466, 9.464, 19.36], [3.402, 5.656, 18.759], [8.312, 6.1, 23.252], [5.647, 0.852, 22.153], [9.455, 0.845, 23.67], [8.311, 2.6, 23.257], [5.69, 0.639, 20.016], [1.807, 2.603, 21.662], [1.755, 2.378, 19.503], [4.738, 4.216, 18.338], [7.062, 2.6, 21.67], [2.507, 7.937, 18.481], [9.783, 2.604, 21.866], [0.505, 0.833, 20.071], [7.28, 1.618, 16.489], [9.777, 9.6, 21.854], [7.016, 7.849, 23.62], [10.005, 4.373, 17.667], [1.807, 9.597, 21.662], [1.811, 6.099, 21.662], [7.483, 2.81, 19.498], [7.064, 6.32, 19.552], [4.201, 0.854, 23.674], [6.007, 9.007, 15.945], [3.059, 6.098, 23.25], [3.606, 2.814, 19.019], [3.908, 7.055, 17.146], [1.633, 6.231, 19.538], [7.652, 7.984, 16.338], [0.827, 4.341, 19.916], [0.556, 7.8, 20.161], [0.398, 4.354, 22.148], [5.917, 6.007, 17.918], [1.764, 7.852, 23.619], [8.271, 0.95, 19.531], [1.003, 4.522, 15.87], [8.31, 9.599, 23.251], [7.013, 0.854, 23.63], [9.441, 7.694, 17.307], [5.956, 7.936, 20.06], [4.204, 4.345, 23.669], [0.396, 7.853, 22.144], [5.645, 7.851, 22.15], [8.264, 7.826, 18.96], [5.965, 4.339, 19.999], [4.151, 4.851, 16.439], [10.488, 9.283, 18.022], [5.819, 0.598, 15.282], [5.237, 7.215, 15.502], [9.998, 0.927, 17.949], [6.862, 5.742, 15.833], [8.897, 0.411, 15.992], [4.476, 0.794, 18.078], [2.889, 8.058, 13.651], [3.612, 2.234, 15.811], [0.138, 0.254, 14.116], [0.678, 1.485, 12.586], [2.41, 0.532, 18.574], [6.749, -0.115, 17.553], [2.764, 4.126, 15.075], [0.077, 6.303, 14.456], [4.683, 8.887, 17.382], [0.737, 2.783, 17.863], [10.146, 8.468, 15.43], [4.085, 1.101, 14.162], [0.257, 6.241, 18.055], [4.037, 9.392, 14.584], [2.554, 6.996, 15.379], [6.964, 3.191, 15.174]]}, "run_times": ["melt and quench of 2 cells with the learned potential PET-MAD, 64 runs (164 atoms): 1,978 to 8,835 s each on 4 vCPUs (AMD EPYC, Intel Xeon).", "r²SCAN relaxation, 127 runs (164 atoms): 495 to 2,556 s each on 16 vCPUs (AMD EPYC, Intel Xeon).", "HSE06 single point, 4 runs (164 atoms): 1,406 to 2,789 s each on 16 vCPUs (Intel Xeon)."]}